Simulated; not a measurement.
{"formula": "RbOsH2Cl8", "space_group": "P-1", "property": "relaxed structure and formation energy", "method": {"name": "r²SCAN+rVV10", "program": "dft"}, "notes": ["The values with spin–orbit coupling rest on a further run, with no atom moved and the spins started along c. All the others leave it out.", "The hull is built from a list of measured and predicted phases of these elements, in the same method. Most of those were relaxed by a learned potential and then loosely by DFT, which in a few left the potential's cell as it was.", "In our tests the cohesive energies of 22 transition metals missed by 0.4 eV per atom on average, and a compound carries its elements' errors in proportion.", "A label such as Cl1 counts that element's sites, in the structure's order.", "The formation energy is relative to bcc Rb, hcp Os, H₂ molecules and Cl₂ molecules.", "Our list of phases has no other structure of this formula, so none was compared.", "Its gap is called direct or indirect in the zone of the magnetic cell, which is twice as large as the crystal's primitive cell and folds its bands.", "Without a U, the gap in r²SCAN+rVV10 of a compound with moments on an open d shell can be several times too narrow.", "With spin–orbit coupling a gap in r²SCAN+rVV10 is usually too narrow, so it needn't be nearer the real one than the gap without.", "The magnetic orders were compared without spin–orbit coupling, which is strong on Os, and can change which is lowest.", "r²SCAN+rVV10 can choose the wrong magnetic order, or give one to a crystal that really has none."], "caution": "Some of these results are doubtful; see the notes after them.", "structure": {"cell": {"a": 6.077, "b": 7.825, "c": 6.203, "alpha": 74.03, "beta": 81.41, "gamma": 82.26}, "sites": [["Rb", "1a", 0, 0, 0], ["Os", "1g", 0, 0.5, 0.5], ["H", "2i", 0.3892, 0.2775, 0.1823], ["Cl", "2i", 0.1071, 0.76, 0.5415], ["Cl", "2i", 0.2096, 0.5476, 0.1472], ["Cl", "2i", 0.3044, 0.3418, 0.6658], ["Cl", "2i", 0.4506, 0.1071, 0.2152]], "relaxed_in": "r²SCAN+rVV10", "before_relaxation": {"source": "a calculated one from the Alexandria database", "space_group": "P-1", "cell": {"a": 6.897, "b": 7.266, "c": 7.477, "alpha": 78.9, "beta": 86.14, "gamma": 84.47}, "sites": [["Rb", "1a", 0, 0, 0], ["Os", "1g", 0, 0.5, 0.5], ["H", "2i", 0.3471, 0.3127, 0.1884], ["Cl", "2i", 0.1354, 0.7022, 0.6505], ["Cl", "2i", 0.2181, 0.5831, 0.2484], ["Cl", "2i", 0.2242, 0.2588, 0.6217], ["Cl", "2i", 0.414, 0.1498, 0.1472]]}}, "values": {"formation_energy_eV_per_atom": -0.982, "energy_above_hull_meV_per_atom": 10, "cohesive_energy_eV_per_atom": 3.03, "band_gap_eV": 1.31, "gap_is_direct": false, "least_direct_gap_eV": 1.34, "density_g_per_cm3": 3.34, "volume_Å3_per_atom": 23.25, "magnetic_order": "antiferromagnetic", "kind_of_order_is_decided_in_this_method": true, "net_moment_μB_per_formula_unit": 0.0, "formation_energy_with_spin_orbit_eV_per_atom": -0.983, "band_gap_with_spin_orbit_eV": 1.09, "dimensions_of_bonding": 3, "is_polar": false, "nearest_neighbours_Å": {"H–Cl": 1.3, "Os–Cl": 2.29, "Rb–Cl": 3.47}, "neighbours": {"Rb": "12 Cl at 3.47 to 3.75 Å [RbCl₁₂ cuboctahedron]", "Os": "6 Cl (2 at 2.29, 2 at 2.31 and 2 at 2.32 Å) [OsCl₆ octahedron]", "H": "1 Cl at 1.30 Å, facing 1 Cl at 2.21 Å (Cl–H···Cl 167°)", "Cl1": "1 Os at 2.31 Å and 2 Rb at 3.48 and 3.75 Å", "Cl2": "1 H at 2.21 Å (bonded to another atom), 1 Os at 2.32 Å and 1 Rb at 3.51 Å", "Cl3": "1 Os at 2.29 Å and 1 Rb at 3.47 Å", "Cl4": "1 H at 1.30 Å and 2 Rb at 3.49 and 3.51 Å (Rb–Cl–Rb 121°)"}, "lowest_mixture_of_other_formulas": [{"formula": "RbOsCl6", "space_group": "C2/c", "share_of_atoms": 0.667, "formation_energy_eV_per_atom": -1.171, "structure_is_by_analogy": true}, {"formula": "HCl", "space_group": "Cmc2_1", "share_of_atoms": 0.333, "formation_energy_eV_per_atom": -0.632, "structure_is_from": "the Materials Project"}], "energy_above_that_mixture_meV_per_atom": 10}, "notes_on_the_results": {"notes": ["DFT reaches this structure both by itself and after a learned potential has taken the relaxation's first steps. No distortion of lower symmetry was looked for, except any that an order of spins or orbitals brings, so the crystal may be unstable against one.", "The crystal's relaxation moved far from the starting structure.", "The crystal's strongest bonds, judged by their lengths, formed layers before its relaxation, and now form a three-dimensional network. A bond that joins them, Rb–Cl, has shortened from 4.21 to 3.49 Å."], "on_the_method": {"known_error": "On compounds with a large volume per atom in our tests, it missed measured formation enthalpies by 0.06 eV per atom and volumes by 1.7% on average. Its competing phases and elements may have used any of our builds. Put on one zero, their energies agreed within 0.13 meV per atom in nine of ten, but about one magnetic run in fifty ended in another state."}}, "run_times": {"relaxation_and_ground_state": ["The learned potential PET-MAD, first guess at the structure, which DFT may not use (12 atoms): 14 s on 4 vCPUs (AMD EPYC).", "r²SCAN+rVV10 single point, 19 runs (spin-polarised): from 4 s (12 atoms, 45 k-points, light settings) to 15 s (24 atoms, 24 k-points, light settings) on 16 vCPUs, summing to 2.5 min.", "r²SCAN+rVV10 single point (12 atoms, 45 k-points, light settings): 14 s on 4 vCPUs (Intel Xeon).", "r²SCAN+rVV10 relaxation, 7 runs (spin-polarised): from 8 s (12 atoms, 32 k-points, 2 steps) to 73 s (24 atoms, 72 k-points, 5 steps) on 16 vCPUs, summing to 2.7 min.", "r²SCAN+rVV10 single point with band energies, 3 runs (24 atoms, spin-polarised): from 8 s (18 k-points, bands at 12 k-points) to 80 s (72 k-points, bands at 97 k-points) on 16 vCPUs, summing to 2.1 min.", "r²SCAN+rVV10+SOC single point with band energies, 2 runs (24 atoms, 18 k-points): 28 s (bands at 12 k-points) and 32 s (with a search for the band edges over many further k-points) on 16 vCPUs (AMD EPYC).", "Together these used 2.2 vCPU-hours."]}}